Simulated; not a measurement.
{"formula": "Hf2PtAs", "space_group": "P2_1/m", "property": "plasma frequency and Fermi velocity", "method": {"name": "r²SCAN", "program": "The DFT code and BoltzTraP2 26.3.1", "known_error": "In our tests on 28 metals, its plasma frequencies missed the measured ones by 13% in the median and were mostly too high, most of all in the magnets Fe and FeSn, at 1.7 and 2.6 times the measured."}, "notes": ["BoltzTraP2 interpolated the bands from 1024 irreducible k-points. The sums over the Fermi surface are at 300 K, without spin–orbit coupling. The plasma frequency is Drude's, unscreened. All electrons are taken to have one mean free path λ, which isn't calculated. Correlations that make electrons heavier are left out."], "values": {"plasma_frequency_eV": 3.26, "rms_fermi_velocity_1e5_m_per_s": 4.5, "resistivity_times_mean_free_path_1e-16_ohm_m2": 22.5, "lowest_plasma_frequency_eV": 2.34, "highest_plasma_frequency_eV": 4.32, "resistivity_times_mean_free_path_along_best_axis_1e-16_ohm_m2": 13.4, "resistivity_times_mean_free_path_along_worst_axis_1e-16_ohm_m2": 40.0}, "structure": {"cell": {"a": 5.378, "b": 3.796, "c": 7.802, "beta": 109.48}, "sites": [["Hf", "2e", 0.2038, 0.25, 0.4271], ["Hf", "2e", 0.7229, 0.25, 0.9279], ["Pt", "2e", 0.1325, 0.25, 0.805], ["As", "2e", 0.615, 0.25, 0.3039]], "relaxed_in": "r²SCAN", "starting_structure": "a calculated one from the Alexandria database"}, "ground_state": {"method": "r²SCAN", "program": "dft", "energy_above_hull_meV_per_atom": 102, "magnetic_order": "none"}, "notes_on_the_results": {"notes": ["The plasma frequency is 4.32 eV along b, 2.80 at 3° from a and 2.34 at 3° from the normal to the ab plane, with a root mean square of 3.26. On their own k-mesh, these sums have 0.38 states per eV and atom at the Fermi level.", "The resistivity times λ is 13.4 × 10⁻¹⁶ Ω m² along b, 29.3 at 4° from a and 40.0 at 4° from the normal to the ab plane, with a harmonic mean of 22.5."]}, "run_times": {"this_property": ["r²SCAN single point with band energies, 5 runs (8 atoms, 288 k-points): from 9 s (bands at 144 k-points) to 46 s (bands at 1,024 k-points) on 16 vCPUs, summing to 2.0 min.", "BoltzTraP2, band interpolation and Boltzmann transport, 3 runs (8 atoms, 6 bands): from 4 s (380 irreducible k-points) to 6 s (1,024 irreducible k-points) on 4 vCPUs (AMD EPYC), summing to 15 s.", "Together these used 33 vCPU-minutes."]}}